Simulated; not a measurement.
{"material": "ScCo₂ on c-BN(110)", "family": "contacts to nitride semiconductors", "design": {"semiconductor": "c-BN", "face": "(110)", "contact": "ScCo2"}, "name": "ScCo₂ on c-BN(110)", "semiconductor": "c-BN", "semiconductor_face": "(110)", "contact": "ScCo2", "contact_structure": "relaxed from COD 1524430", "contact_space_group": "Fd-3m", "spin": "collinear, started from parallel moments", "terminating_element": null, "segregated_element": null, "method": "Periodic cells of alternating semiconductor and contact, each with two interfaces and its own orientation of the contact, which takes the strain. The learned potential PET-MAD chose each cell's endings and arrangement. Our DFT code then relaxed all but the semiconductor's middle in r²SCAN (PAW, 480 eV). A barrier joins r²SCAN's Fermi level to the bulk's HSE06 band edges through the electrostatic potential in that middle, with spin–orbit coupling in the valence edge. It and the interface energy are means of the cell's two interfaces. The interface energy is against the bulk semiconductor and the strained contact, whose strain energy is r²SCAN's, at the chemical potentials given, which are in the middle of any range that is left free, and against the pure element for any added atoms. What any stress in that crystal adds to their difference is taken out. The comparison with measurements doesn't test that strain energy. The interface energy with no reservoir has each cell at the potentials that favour it least, of those that the two crystals allow. A relaxation has settled once its forces are under 0.12 eV/Å and the next step promises under 0.03 eV, or once they are under 0.35 eV/Å and two steps have gained under 0.03 eV.", "check_against_measurements": {"summary": "This method failed its comparison with measurements on such contacts. Against published electron barriers of 13 contacts on GaN and AlN, it was 1.16 eV off (root mean square), though studies of n-type and p-type layers differ by more than that among themselves. Within one study, the difference between two contacts was 1.00 eV off, which is worse than the 0.42 eV of predicting none. AlGaN₂, BN, most compounds and interface energies are unchecked. That comparison came before the search was made to favour stoichiometric faces, and a rerun of most of its cases was still worse than predicting none. The calculated gaps of GaN and AlN are 3.15 and 5.61 eV, against a measured 3.43 (Liu et al., MRS Proceedings) and 6.02 (Physical Review B 82, 075208, 2010). So these values are this method's, and aren't known to be a real contact's.", "properties": {}}, "notes": ["with one cell, the barrier is that of the arrangement found, and another search could give a different one", "every interface is clean and at 0 K; the search lets the outer 3 to 4 Å of each crystal mix, which for a reactive metal can take up most or all of the contact, as that may be only 11 Å thick", "the search is short and can miss the lowest arrangement, and the barriers have no image lowering or band bending", "the k-mesh is shifted to leave out the zone's centre, so states at a band's very edge aren't sampled; a negative barrier means that the Fermi level lies in the band, and its size is rough", "VASP supplied the band edges' small steps from the k-mesh to the true extrema, and the spin–orbit shift", "in choosing the cells, any more or less N than a stoichiometric face has was priced at whichever end of the semiconductor's range of chemical potentials favours it least"], "electron_barrier_eV": 2.56, "hole_barrier_eV": 3.22, "hse06_band_gap_eV": 5.78, "interface_energy_J_per_m2": 3.32, "interface_energy_with_no_reservoir_J_per_m2": 3.42, "values_are": "means over the cells", "cells_without_a_result": 0, "barrier_standard_error_eV": 0.27, "barrier_standard_error_is": "from the 0.27 eV by which such a contact's cells usually scatter", "chemical_potentials_against_the_elements_eV": {"B": -1.32, "N": -1.32, "Sc": -0.46, "Co": -0.23}, "cells": [{"contact_face": "(110)", "contact_strains_percent": [4.9, 4.9], "area_angstrom2": 36.9, "formula": "B64Co22N64Sc12", "electron_barrier_eV": 2.56, "hole_barrier_eV": 3.22, "interface_energy_J_per_m2": 3.32, "k_mesh": [6, 4, 1], "largest_force_eV_per_angstrom": 0.343, "relaxation_settled": true, "thickest_mixed_layer_angstrom": 0.0, "contact_atoms": 34, "contact_atoms_over_3.6_angstrom_from_the_semiconductors": 22, "structure_from_the_learned_potential": {"lattice_angstrom": [[5.11, 0.0, 0.0], [0.0, 7.227, 0.0], [-1.28, 1.795, 34.24]], "species": ["Sc", "Sc", "Co", "Co", "Co", "Co", "Sc", "Sc", "Co", "Co", "N", "N", "B", "B", "N", "N", "B", "B", "N", "N", "B", "B", "B", "B", "N", "N", "N", "N", "N", "N", "B", "B", "B", "B", "N", "N", "B", "B", "B", "N", "B", "N", "B", "B", "N", "N", "B", "N", "N", "B", "N", "N", "N", "N", "B", "B", "B", "B", "N", "N", "N", "N", "B", "B", "B", "B", "N", "N", "N", "N", "B", "B", "B", "B", "N", "N", "N", "N", "B", "B", "B", "B", "N", "N", "N", "N", "B", "B", "B", "B", "N", "N", "N", "N", "B", "B", "B", "B", "B", "B", "N", "N", "B", "N", "B", "N", "B", "N", "B", "N", "B", "B", "N", "N", "B", "B", "B", "N", "B", "N", "N", "N", "N", "N", "B", "B", "B", "B", "N", "N", "B", "B", "N", "N", "B", "B", "N", "N", "Co", "Co", "Sc", "Sc", "Co", "Co", "Co", "Co", "Sc", "Sc", "Co", "Co", "Co", "Co", "Sc", "Sc", "Co", "Co", "Co", "Co", "Sc", "Sc", "Co", "Co"], "cartesian_positions_angstrom": [[1.27, 5.057, -13.798], [3.826, 6.691, -13.754], [0.028, 2.288, -13.641], [2.507, 2.286, -13.641], [3.829, 4.191, -12.582], [1.271, 0.432, -12.518], [3.828, 1.439, -11.649], [1.275, 3.426, -11.424], [2.575, 5.822, -11.384], [5.074, 5.82, -11.38], [2.536, 2.544, -9.636], [0.011, 2.54, -9.635], [1.271, 5.554, -9.553], [3.824, 5.542, -9.516], [5.097, 6.327, -9.51], [2.552, 6.329, -9.516], [1.275, 1.853, -9.322], [3.827, 1.932, -9.269], [3.831, 4.458, -8.361], [1.277, 4.47, -8.369], [2.551, 3.613, -8.294], [5.112, 3.614, -8.296], [5.108, -0.016, -8.28], [2.554, -0.015, -8.286], [1.275, 0.855, -8.266], [3.83, 0.875, -8.253], [5.107, 6.292, -7.021], [2.549, 2.704, -7.024], [2.557, 6.299, -7.022], [5.108, 2.708, -7.025], [1.279, 5.404, -7.006], [3.831, 5.4, -7.005], [1.273, 1.803, -6.97], [3.83, 1.811, -6.956], [1.274, 4.507, -5.751], [3.831, 4.509, -5.749], [5.111, 7.216, -5.731], [2.554, -0.008, -5.728], [5.108, 3.617, -5.727], [1.275, 0.895, -5.741], [2.553, 3.619, -5.73], [3.834, 0.893, -5.736], [1.284, 5.421, -4.464], [3.834, 5.423, -4.461], [5.11, 2.706, -4.472], [2.557, 6.321, -4.469], [1.281, 1.809, -4.458], [2.558, 2.71, -4.473], [0.004, 6.318, -4.471], [3.834, 1.806, -4.455], [3.832, 4.517, -3.194], [3.832, 0.903, -3.194], [1.278, 4.517, -3.194], [1.278, 0.903, -3.194], [0.0, 0.0, -3.194], [0.0, 3.613, -3.194], [2.555, 0.0, -3.194], [2.555, 3.613, -3.194], [0.0, 6.323, -1.916], [0.0, 2.71, -1.916], [2.555, 6.323, -1.916], [2.555, 2.71, -1.916], [1.278, 1.807, -1.916], [1.278, 5.42, -1.916], [3.832, 1.807, -1.916], [3.832, 5.42, -1.916], [1.278, 0.903, -0.639], [1.278, 4.517, -0.639], [3.832, 0.903, -0.639], [3.832, 4.517, -0.639], [2.555, 3.613, -0.639], [2.555, 7.227, -0.639], [5.11, 3.613, -0.639], [5.11, 7.227, -0.639], [2.555, 2.71, 0.639], [2.555, 6.323, 0.639], [0.0, 2.71, 0.639], [0.0, 6.323, 0.639], [3.832, 5.42, 0.639], [3.832, 1.807, 0.639], [1.278, 5.42, 0.639], [1.278, 1.807, 0.639], [3.832, 4.517, 1.916], [3.832, 0.903, 1.916], [1.278, 4.517, 1.916], [1.278, 0.903, 1.916], [0.0, 0.0, 1.916], [0.0, 3.613, 1.916], [2.555, 0.0, 1.916], [2.555, 3.613, 1.916], [0.0, 6.323, 3.194], [0.0, 2.71, 3.194], [2.555, 6.323, 3.194], [2.555, 2.71, 3.194], [1.278, 1.807, 3.194], [1.278, 5.42, 3.194], [3.832, 1.807, 3.194], [3.832, 5.42, 3.194], [2.558, -0.004, 4.463], [-0.001, -0.004, 4.455], [1.279, 4.514, 4.467], [3.832, 4.516, 4.472], [5.112, 3.615, 4.464], [3.834, 0.899, 4.472], [2.556, 3.615, 4.466], [1.276, 0.895, 4.471], [3.833, 1.807, 5.732], [2.556, 6.306, 5.742], [1.279, 5.406, 5.733], [5.112, 6.311, 5.733], [3.836, 5.409, 5.735], [1.279, 1.811, 5.73], [5.108, 2.701, 5.75], [2.558, 2.702, 5.752], [5.111, -0.003, 6.96], [2.554, -0.01, 6.97], [5.114, 3.593, 7.006], [1.277, 4.486, 7.022], [2.556, 3.596, 7.011], [3.83, 0.893, 7.025], [3.837, 4.483, 7.021], [1.279, 0.892, 7.022], [5.106, 6.285, 8.251], [2.552, 6.266, 8.263], [3.831, 5.395, 8.286], [1.274, 5.396, 8.286], [3.835, 1.807, 8.296], [1.278, 1.815, 8.286], [2.56, 2.66, 8.368], [5.108, 2.654, 8.357], [5.116, 0.121, 9.264], [2.559, 0.04, 9.318], [1.28, 4.518, 9.517], [3.838, 4.514, 9.514], [5.116, 3.735, 9.517], [2.558, 3.739, 9.558], [3.822, 0.726, 9.632], [1.299, 0.736, 9.627], [1.254, 3.999, 11.383], [3.863, 3.999, 11.383], [2.562, 1.612, 11.427], [5.114, 6.842, 11.645], [2.558, 5.841, 12.519], [5.115, 2.369, 12.581], [1.312, 0.468, 13.635], [3.793, 0.468, 13.635], [5.112, 4.873, 13.756], [2.558, 3.24, 13.798], [5.112, 2.249, 14.826], [2.554, 5.874, 14.776], [3.829, 4.083, 16.0], [1.272, 4.083, 16.0], [5.106, 6.853, 15.961], [2.552, 1.28, 15.994], [2.552, 5.879, 17.109], [5.102, 2.262, 17.129], [1.27, 0.468, 18.236], [3.823, 0.469, 18.236], [2.548, 3.237, 18.274], [5.104, 4.894, 18.241], [5.102, 2.264, 19.462], [2.546, 5.859, 19.412]]}, "structure_relaxed_in_r2scan": {"lattice_angstrom": [[5.11, 0.0, 0.0], [0.0, 7.227, 0.0], [-1.278, 1.769, 34.537]], "species": ["Sc", "Sc", "Co", "Co", "Co", "Co", "Sc", "Sc", "Co", "Co", "N", "N", "B", "B", "N", "N", "B", "B", "N", "N", "B", "B", "B", "B", "N", "N", "N", "N", "N", "N", "B", "B", "B", "B", "N", "N", "B", "B", "B", "N", "B", "N", "B", "B", "N", "N", "B", "N", "N", "B", "N", "N", "N", "N", "B", "B", "B", "B", "N", "N", "N", "N", "B", "B", "B", "B", "N", "N", "N", "N", "B", "B", "B", "B", "N", "N", "N", "N", "B", "B", "B", "B", "N", "N", "N", "N", "B", "B", "B", "B", "N", "N", "N", "N", "B", "B", "B", "B", "B", "B", "N", "N", "B", "N", "B", "N", "B", "N", "B", "N", "B", "B", "N", "N", "B", "B", "B", "N", "B", "N", "N", "N", "N", "N", "B", "B", "B", "B", "N", "N", "B", "B", "N", "N", "B", "B", "N", "N", "Co", "Co", "Sc", "Sc", "Co", "Co", "Co", "Co", "Sc", "Sc", "Co", "Co", "Co", "Co", "Sc", "Sc", "Co", "Co", "Co", "Co", "Sc", "Sc", "Co", "Co"], "cartesian_positions_angstrom": [[1.277, 4.99, -13.814], [3.833, 6.686, -13.835], [0.001, 2.245, -13.696], [2.56, 2.245, -13.695], [3.834, 4.13, -12.654], [1.287, 0.41, -12.616], [3.847, 1.113, -11.473], [1.282, 3.275, -11.426], [2.537, 5.734, -11.457], [5.125, 5.725, -11.454], [2.527, 2.607, -9.596], [0.025, 2.607, -9.599], [1.277, 5.581, -9.578], [3.832, 5.57, -9.556], [5.1, 6.373, -9.538], [2.563, 6.372, -9.539], [1.276, 1.89, -9.324], [3.831, 1.907, -9.352], [3.836, 4.502, -8.379], [1.278, 4.509, -8.367], [2.556, 3.637, -8.351], [5.113, 3.634, -8.351], [5.105, 0.018, -8.301], [2.562, 0.013, -8.3], [1.281, 0.886, -8.261], [3.832, 0.907, -8.242], [5.105, 6.312, -7.03], [2.555, 2.72, -7.026], [2.56, 6.31, -7.026], [5.116, 2.718, -7.027], [1.277, 5.416, -7.041], [3.833, 5.408, -7.04], [1.281, 1.816, -6.986], [3.835, 1.813, -6.988], [1.274, 4.517, -5.752], [3.834, 4.51, -5.757], [5.105, 7.218, -5.748], [2.556, -0.014, -5.743], [5.112, 3.614, -5.749], [1.278, 0.894, -5.739], [2.552, 3.619, -5.751], [3.828, 0.902, -5.728], [1.279, 5.417, -4.473], [3.834, 5.413, -4.476], [5.115, 2.705, -4.466], [2.558, 6.315, -4.465], [1.28, 1.801, -4.468], [2.554, 2.708, -4.47], [0.001, 6.318, -4.47], [3.834, 1.806, -4.462], [3.832, 4.517, -3.194], [3.832, 0.903, -3.194], [1.278, 4.517, -3.194], [1.278, 0.903, -3.194], [0.0, 0.0, -3.194], [0.0, 3.613, -3.194], [2.555, 0.0, -3.194], [2.555, 3.613, -3.194], [0.0, 6.323, -1.916], [0.0, 2.71, -1.916], [2.555, 6.323, -1.916], [2.555, 2.71, -1.916], [1.278, 1.807, -1.916], [1.278, 5.42, -1.916], [3.832, 1.807, -1.916], [3.832, 5.42, -1.916], [1.278, 0.903, -0.639], [1.278, 4.517, -0.639], [3.832, 0.903, -0.639], [3.832, 4.517, -0.639], [2.555, 3.613, -0.639], [2.555, 7.227, -0.639], [5.11, 3.613, -0.639], [5.11, 7.227, -0.639], [2.555, 2.71, 0.639], [2.555, 6.323, 0.639], [0.0, 2.71, 0.639], [0.0, 6.323, 0.639], [3.832, 5.42, 0.639], [3.832, 1.807, 0.639], [1.278, 5.42, 0.639], [1.278, 1.807, 0.639], [3.832, 4.517, 1.916], [3.832, 0.903, 1.916], [1.278, 4.517, 1.916], [1.278, 0.903, 1.916], [0.0, 0.0, 1.916], [0.0, 3.613, 1.916], [2.555, 0.0, 1.916], [2.555, 3.613, 1.916], [0.0, 6.323, 3.194], [0.0, 2.71, 3.194], [2.555, 6.323, 3.194], [2.555, 2.71, 3.194], [1.278, 1.807, 3.194], [1.278, 5.42, 3.194], [3.832, 1.807, 3.194], [3.832, 5.42, 3.194], [2.554, 0.001, 4.461], [-0.002, 0.004, 4.457], [1.28, 4.512, 4.469], [3.834, 4.507, 4.467], [5.114, 3.61, 4.473], [3.829, 0.903, 4.47], [2.555, 3.609, 4.474], [1.278, 0.903, 4.473], [3.833, 1.82, 5.746], [2.555, 6.328, 5.736], [1.278, 5.417, 5.741], [5.114, 6.332, 5.728], [3.835, 5.419, 5.738], [1.279, 1.821, 5.749], [5.111, 2.716, 5.76], [2.556, 2.716, 5.756], [5.11, 0.01, 6.994], [2.557, 0.016, 6.986], [5.113, 3.612, 7.046], [1.274, 4.517, 7.024], [2.553, 3.618, 7.042], [3.832, 0.922, 7.02], [3.838, 4.513, 7.024], [1.281, 0.918, 7.018], [5.113, 6.327, 8.247], [2.553, 6.307, 8.258], [3.838, 5.441, 8.3], [1.273, 5.437, 8.302], [3.828, 1.832, 8.351], [1.282, 1.833, 8.346], [2.556, 2.712, 8.366], [5.11, 2.694, 8.376], [5.11, 0.104, 9.358], [2.558, 0.088, 9.313], [1.265, 4.571, 9.547], [3.845, 4.571, 9.544], [5.11, 3.759, 9.557], [2.555, 3.779, 9.584], [3.805, 0.805, 9.592], [1.309, 0.803, 9.59], [1.295, 3.87, 11.455], [3.816, 3.88, 11.457], [2.562, 1.425, 11.429], [5.13, 6.416, 11.441], [2.567, 5.782, 12.616], [5.114, 2.273, 12.656], [1.278, 0.39, 13.681], [3.842, 0.39, 13.678], [5.112, 4.84, 13.838], [2.556, 3.142, 13.814], [5.112, 2.19, 14.95], [2.557, 5.837, 14.92], [3.826, 4.01, 16.132], [1.287, 4.01, 16.131], [5.111, 6.773, 16.073], [2.556, 1.257, 16.082], [2.556, 5.82, 17.262], [5.11, 2.209, 17.271], [1.27, 0.396, 18.405], [3.841, 0.396, 18.404], [2.554, 3.155, 18.456], [5.11, 4.874, 18.447], [5.11, 2.227, 19.613], [2.555, 5.801, 19.579]]}}], "notes_on_the_results": {"notes": ["the search could add or remove atoms at the chemical potentials given, as if from a reservoir, and the interface energy includes what that gained; had the two crystals been their only source, with pure elements left over, the same cells would give 3.42 J/m², or less if those elements reacted in turn", "the learned potential has no spin; in r²SCAN the moments were started parallel, and some may have turned over; no other start was tried, though another order may lie lower, and the real crystal may be antiferromagnetic or nonmagnetic"]}, "run_times": ["structure search with the learned potential PET-MAD (162 atoms): 715 s on 16 vCPUs (AMD EPYC).", "r²SCAN relaxation in our DFT code (162 atoms): 1,606 s on 16 vCPUs (Intel Xeon).", "r²SCAN single point in our DFT code (162 atoms): 2,649 s on 16 vCPUs (Intel Xeon).", "r²SCAN relaxation of the bulk contact, strained and unstrained, in our DFT code (6 atoms): 100 s on 4 vCPUs (AMD EPYC)."]}